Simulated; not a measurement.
{"formula": "Ca2Mn(BO3)2", "space_group": "P-1", "property": "effective masses", "method": {"name": "r²SCAN+U without spin–orbit coupling or phonons, as the bare bands' conductivity masses, averaged over each edge's carriers at 300 K", "program": "The DFT code and BoltzTraP2 26.3.1"}, "notes": ["A carrier's mass is the harmonic mean over directions.", "The distance to the next band is the least at one k-point, among the states within 0.1 eV of the edge.", "The moments are held in their order, which a real crystal may have lost at 300 K. Another order, even of nearly the same energy, can halve or double a heavy mass.", "Values are capped at 50 mₑ. A heavier mass is only rough, and the interpolation's noise can make it far too light.", "These masses can depend strongly on the U, and with the same U two codes differed by a quarter in one of our tests. Real carriers in such a crystal may hop as small polarons, which are left out.", "The remaining notes are on the crystal's structure and ground state.", "In our tests on oxides of divalent Mn or Ni, the gap in r²SCAN with a U was mostly too narrow, by up to 1.8 eV.", "r²SCAN+U can choose the wrong magnetic order, or give one to a crystal that really has none."], "caution": "Some of these results are doubtful; see the notes after them.", "structure": {"cell": {"a": 5.049, "b": 5.107, "c": 6.015, "alpha": 113.35, "beta": 91.77, "gamma": 119.53}, "sites": [["Ca", "2i", 0.2751, 0.4695, 0.6821], ["Mn", "1a", 0, 0, 0], ["B", "2i", 0.3394, 0.7912, 0.2468], ["O", "2i", 0.1923, 0.5134, 0.2931], ["O", "2i", 0.2209, 0.9966, 0.3086], ["O", "2i", 0.4241, 0.1557, 0.8671]], "relaxed_in": "r²SCAN+U (U = 1.7 eV on Mn)", "starting_structure": "a calculated one from the Alexandria database"}, "values": {"electron_mass_mₑ": 0.84, "electron_masses_by_direction_mₑ": {"at 19° from the normal to the ab plane": 0.62, "at 25° from [110]": 0.91, "at 13° from b": 1.2}, "electron_density_of_states_mass_mₑ": 0.83, "effective_density_of_conduction_states_at_300_K_per_cm3": 1.9e+19, "distance_to_the_next_conduction_band_of_its_spin_eV": 0.64, "hole_mass_mₑ": 25, "hole_masses_by_direction_mₑ": {"at 8° from [101]": 13, "at 23° from [011]": 33, "at 11° from [110]": "over 50"}, "hole_density_of_states_mass_mₑ": 14, "effective_density_of_valence_states_at_300_K_per_cm3": 1.3e+21, "distance_to_the_next_valence_band_of_its_spin_eV": 0.32}, "ground_state": {"method": "r²SCAN+U", "program": "dft", "energy_above_hull_meV_per_atom": 24, "magnetic_order": "antiferromagnetic"}, "notes_on_the_results": {"notes": ["Holes: 13.0 mₑ at 8° from [101], 32.9 at 23° from [011] and 69 at 11° from [110], with a harmonic mean of 24.6. Their density-of-states mass, with all bands and valleys, is 13.7 mₑ. At the edge's own wavevector, the next band of its spin lies 0.58 eV lower. Among the states within 0.1 eV of the edge, that vertical distance falls to about 0.32 eV.", "The magnetic cell is twice as large as the crystal's primitive cell. That folds the bands, so the next band can be the same one, brought from another wavevector."], "on_the_method": {"known_error": "We have no test on magnets or on bands as narrow as its holes', whose masses depend strongly on the functional and the U, and whose real carriers often hop as small polarons."}}, "run_times": {"this_property": ["r²SCAN+U single point with band energies, 5 runs (22 atoms, 168 k-points, spin-polarised): from 32 s (bands at 218 k-points) to 61 s (bands at 320 k-points) on 16 vCPUs (AMD EPYC), summing to 3.7 min.", "BoltzTraP2, band interpolation and Boltzmann transport (22 atoms, 6 bands, 537 irreducible k-points): 7 s on 4 vCPUs (AMD EPYC).", "Together these used 59 vCPU-minutes."]}}